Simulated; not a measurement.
{"formula": "P3Te2O12", "space_group": "R-3", "property": "effective masses", "method": {"name": "r²SCAN without spin–orbit coupling or phonons, as the bare bands' conductivity masses, averaged over each edge's carriers at 300 K", "program": "The DFT code and BoltzTraP2 26.3.1", "known_error": "We have no test on magnets or on bands as narrow as its electrons' and holes', whose masses depend strongly on the functional, and whose real carriers often hop as small polarons."}, "notes": ["A carrier's mass is the harmonic mean over directions.", "The distance to the next band is the least at one k-point, among the states within 0.1 eV of the edge.", "The moments are held in their order, which a real crystal may have lost at 300 K. Another order, even of nearly the same energy, can halve or double a heavy mass.", "Values are capped at 50 mₑ. A heavier mass is only rough, and the interpolation's noise can make it far too light.", "The remaining notes are on the crystal's structure and ground state.", "r²SCAN can choose the wrong magnetic order, or give one to a crystal that really has none."], "caution": "Some of these results are doubtful; see the notes after them.", "values": {"electron_mass_mₑ": "over 50", "electron_masses_by_direction_mₑ": {"in the ab plane": "over 50", "along c": "over 50"}, "electron_density_of_states_mass_mₑ": 22, "effective_density_of_conduction_states_at_300_K_per_cm3": 2.6e+21, "distance_to_the_next_conduction_band_of_its_spin_eV": 0.0, "hole_mass_mₑ": "over 50", "hole_masses_by_direction_mₑ": {"in the ab plane": "over 50", "along c": "over 50"}, "hole_density_of_states_mass_mₑ": 17, "effective_density_of_valence_states_at_300_K_per_cm3": 1.8e+21, "distance_to_the_next_valence_band_of_its_spin_eV": 0.0}, "structure": {"cell": {"a": 8.611, "c": 21.924}, "sites": [["P", "18f", 0.0021, 0.3023, 0.2537], ["Te", "6c", 0, 0, 0.1579], ["Te", "6c", 0, 0, 0.3623], ["O", "18f", 0.0185, 0.7596, 0.6814], ["O", "18f", 0.0341, 0.1945, 0.5799], ["O", "18f", 0.0771, 0.2284, 0.8938], ["O", "18f", 0.0856, 0.2134, 0.2126]], "relaxed_in": "r²SCAN", "starting_structure": "a calculated one from the Materials Project"}, "ground_state": {"method": "r²SCAN", "program": "dft", "energy_above_hull_meV_per_atom": 57, "magnetic_order": "antiferromagnetic", "kind_of_order_is_decided_in_this_method": false}, "notes_on_the_results": {"notes": ["Electrons: 620 mₑ in the ab plane and 840 along c, with a harmonic mean of 680. Their density-of-states mass, with all bands and valleys, is 22.1 mₑ. At the edge's own wavevector, the next band of its spin lies 0.01 eV higher. Among the states within 0.1 eV of the edge, that vertical distance falls to zero.", "Holes: 190 mₑ in the ab plane and 110 along c, with a harmonic mean of 150. Their density-of-states mass, with all bands and valleys, is 17.1 mₑ. At the edge's own wavevector, the next band of its spin lies 0.03 eV lower. Among the states within 0.1 eV of the edge, that vertical distance falls to zero.", "The gap of these bands, 0.61 eV, is well under HSE06's, 1.32, so their edges may be other states than the real ones, or have other shapes.", "The magnetic cell is twice as large as the crystal's primitive cell. That folds the bands, so the next band can be the same one, brought from another wavevector.", "A check of the slopes at some points suggests that the interpolation makes the electrons about 13% too heavy.", "The remaining notes are on the crystal's structure and ground state.", "Each spin is spread over several atoms or lies between them. The spin density's absolute value adds up to 1.11 μB per formula unit, and the moments within atomic spheres, without their signs, to 0.75. The state that counts as parallel spins has a net moment of 1.00 μB per formula unit.", "Where a spin is spread over several atoms, as here, the gap in r²SCAN was typically about half of HSE06's in our tests.", "By the formula's charges, its Te has a partly filled s shell, so in the real crystal those ions may split into two valences, and have no moments. In our tests the lowest forms of BaBiO₃, SrBiO₃ and BiO₂ had two Bi sites and no moments.", "In a separate calculation of its elastic constants, with parallel spins, a strained cell relaxed to 0.6 meV per atom below this state, so the crystal would distort."]}, "run_times": {"this_property": ["r²SCAN single point with band energies, 6 runs (68 atoms, 49 k-points, spin-polarised): from 67 s (bands at 30 k-points) to 40 min (bands at 160 k-points) on 16 vCPUs (Intel Xeon), summing to 57 min.", "BoltzTraP2, band interpolation and Boltzmann transport (68 atoms, 8 bands, 18 irreducible k-points): 4 s on 4 vCPUs (AMD EPYC).", "Together these used 15 vCPU-hours."]}}